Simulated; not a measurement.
{"formula": "Dy2FeC4", "space_group": "Ibam", "property": "electron–phonon coupling and superconductivity", "method": {"name": "An attempt at harmonic phonons and their coupling to the electrons by linear response in r²SCAN, without spin–orbit coupling, and then at the isotropic Eliashberg equations, with an assumed μ* of 0.13, the conventional value (arXiv:cond-mat/9604124), which we take at the phonons' root mean square energy", "program": "our DFT code", "known_error": "In our tests on 39 superconductors it gave 0.3 to 5.5 times the measured transition temperature, and typically 1.3 times, on 20 its λ was typically 1.5 times the value inferred from experiment, and a few metals that hardly superconduct, or don't, got transitions of up to 12 K, but no crystal in those tests has 4f moments."}, "notes": ["The 4f moments of Dy, which would break the pairs and could remove any transition, are left out.", "The remaining notes are on the crystal's structure and ground state.", "Dy is calculated as trivalent, with its 4f electrons held in the core, so their moment and levels are left out. Its PAW file is pslibrary's, regenerated with an added f projector that was set by agreement with VASP."], "caution": "Some of these results are doubtful; see the notes after them.", "structure": {"cell": {"a": 7.446, "b": 9.61, "c": 5.005}, "sites": [["Dy", "8j", 0.1577, 0.3557, 0], ["Fe", "4a", 0, 0, 0.25], ["C", "8j", 0.1628, 0.6284, 0], ["C", "8j", 0.1655, 0.0778, 0]], "relaxed_in": "r²SCAN", "starting_structure": "a calculated one from the Materials Project"}, "values": {"electron_phonon_coupling_lambda": null, "superconducting_temperature_without_4f_moments_K": null}, "ground_state": {"method": "r²SCAN", "program": "our DFT code", "energy_above_hull_meV_per_atom": 0, "magnetic_order_without_4f_moments": "antiferromagnetic"}, "notes_on_the_results": {"notes": ["No value is given. The ground state has moments, which a run in PBEsol didn't keep, and this calculation is of the crystal without them.", "It is a semimetal or a poor metal, with a plasma energy of 1.0 eV in r²SCAN, whose few carriers depend too much on the functional and the mesh. The run's numbers follow all the same. They may be far off.", "Our DFT code relaxed the crystal again in r²SCAN, where its volume is 0.1% smaller. Linear response gave its harmonic phonons and their coupling to the electrons, on a mesh that stands for a supercell 12 Å wide. The electrons' smearing of 0.4 eV, with which the phonons were calculated, can hide a weak charge-density wave. For the sums over the Fermi surface, the phonons and their coupling were interpolated onto a much denser mesh.", "Coupling: λ = 0.09, with 0.07 states per eV per atom at r²SCAN's Fermi level. The phonons that couple have a logarithmic mean of 32.9 meV and a root mean square of 55.1 meV, so λ⟨ω²⟩ = 263 meV². That product goes inversely as the mass of the atoms that move, so it weighs light atoms most, and compares the strength of scattering only between crystals of like masses. The highest phonon is 168.3 meV.", "Phonons under 44.8 meV give half of λ. By wavevector, the 11% of the zone that couples most strongly gives half. The three lowest of the 42 branches give 12%. By the atoms that move, Dy gives 0.03, Fe gives 0.02 and C gives 0.05.", "Transition: the isotropic Eliashberg equations give none down to 0.1 K with an assumed repulsion of μ* = 0.13, or even 0.10.", "The coupling makes the electrons 1 + λ = 1.09 times as heavy, and with that their heat capacity over the temperature is γ = 1.30 mJ/(mol K²) per formula unit. The bands alone give a plasma energy of E = 1.0 eV and a Fermi speed of v = 0.27 × 10⁶ m/s, in the mean over directions. With no isotropic transition, no gap, penetration depth or coherence length is given.", "With an eighth of the points on the mesh for the Fermi surface, λ comes out 2% higher. The density of states on the mesh for the Fermi surface is 5% below the converged one, so λ is probably about as much too low. The figure that is given for the states at the Fermi level is the converged one, and not the mesh's. The phonons' own mesh wasn't refined. At q = (0.5, 0, 0.5) and q = (0.5, 0.5, 0) in the reciprocal axes of the cell that is given, where a distortion would double the primitive cell, the phonons are merely interpolated, so an instability there could be missed.", "The remaining notes are on the crystal's structure and ground state.", "DFT often gives a metal weak moments, outside its 4f shells, that the real one lacks, so this one's may not be real."]}, "run_times": {"this_property": ["Our DFT code, r²SCAN single point (14 atoms, 45 k-points): 9 s on 4 vCPUs (Intel Xeon).", "Our DFT code, r²SCAN single point (14 atoms, 576 k-points): 15 s on 16 vCPUs (Intel Xeon).", "Our DFT code, r²SCAN relaxation (14 atoms, 256 k-points, 5 steps): 18 s on 16 vCPUs (Intel Xeon).", "Our DFT code, r²SCAN DFPT electron–phonon coupling with its ground state, Boltzmann resistivity and Eliashberg equations (14 atoms, 432 k-points, 16-point q-mesh, 8,192-point fine k- and q-mesh): 4.8 h on 60 vCPUs (Intel Xeon).", "Together these used 285 vCPU-hours."]}}